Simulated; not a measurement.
{"molecule": "InMeBr", "what": "The cross section and rate for the ionisation of bromo(methyl)indium by electrons, with its polarisability, in the gas", "formula": "CH3BrIn", "ligands": {"Me": "methyl"}, "about": "Each species is calculated as one molecule in vacuum, in its lowest form found. Molecules are chosen to fill series, and some have never been made.", "series": ["The ions of MMeBr, in the gas", "The ions of InBrX, in the gas", "The ions of InMeX, in the gas", "The ions of InMeₙBr, in the gas", "The ions of InMe₂₋ₙBrₙ, in the gas", "The ions of InMeBrₙ, in the gas"], "method": {"structure": "The lowest form found of the neutral, a doublet, from starts that the learned potential OrbMol-v2 proposed. It was relaxed in ωB97X-D3(BJ), in PySCF.", "cross_section": "The binary-encounter-Bethe (BEB) model of Kim and Rudd (Phys. Rev. A 50, 3954), a formula with no fitted constant, on the binding and kinetic energies of Hartree–Fock orbitals from PySCF 2.15.1. Those are in def2-TZVP. The level with the largest share (98%) of the orbital that ωB97X-D3(BJ)'s ion lacks is moved to ωB97M-V's vertical ionisation energy, as is any that lies above that, and the others keep Hartree–Fock's energies, which are often too deep. The rates depend strongly on those levels, so they're rougher than the peak. It's the total over all the ions that a collision gives, but leaves out excitation followed by autoionisation. Orbitals of like energies are listed together. Atoms beyond Ne have that basis uncontracted, and SBKJC core potentials, after Huo and Kim (Chem. Phys. Lett. 319, 576). Ionisation from those cores is left out.", "on_G₀W₀'s_levels": "The same sum, on ωB97X-D3(BJ)'s orbitals in that basis, with their binding energies from PySCF's G₀W₀ (density-fitted, by analytic continuation), and with no level moved. Each estimates a band of the photoelectron spectrum, without spin–orbit coupling, though beyond about 20 eV a real band often breaks up into satellites. Levels that DFT puts deeper than 40 eV only keep DFT's energies, and are marked so. A level's make-up is Löwdin's, in the free atoms' orbitals. Each spin has levels of its own, which only roughly stand for the ion's multiplets.", "dipole_and_polarisability": "ωB97M-V without its VV10 term, in PySCF, with all electrons in x2c-TZVPPall and diffuse functions. The polarisability is the electronic part alone, from the dipole in small static fields."}, "checks_against_measurements": ["On 13 measured peak cross sections of main-group molecules (etchants, CO2 and halides of Si, Ga, Ge and Sn), BEB on Hartree–Fock's levels is off by a mean of 1.54 Å² (20.6%), and it misses the limits that were set beforehand (20% in values, 50% in their differences, and 85% of those with the right sign). Its mean signed error is -9.8%, and its largest is 3.71 Å². Its differences between related molecules are 38% off, and 10 of the 11 that are clearly not zero have the right sign. On those 13, BEB on G₀W₀'s levels is off by 22.7%, and misses the limits too. On 7 more (alcohols, oxides of nitrogen and C2H2), which are too few to judge, the two are off by 12.5% and 20.6%, or 16.1% and 19.5% with a rough value for SiMe4.", "The rates, and the cross sections away from the peak, aren't checked.", "On 240 measured photoelectron bands up to 20 eV, of 50 small closed-shell molecules with no metal (matched in order), G₀W₀ is off by a mean of 0.24 eV (1.6%) and at most 1.0 eV, which passes the limit of 3% that was set beforehand. On 58 measured first bands of closed shells, many with heavy atoms, G₀W₀ is off by a mean of 0.15 eV (1.3%) and at most 0.5 eV, which passes the limit of 3% that was set beforehand. Radicals' aren't checked.", "On 16 measured polarisabilities (of hydrides, halides, three metallocenes and OsO4), ωB97M-V is off by a mean of 0.31 Å³ (3.6%), which passes the limit of 6% that was set beforehand, as do its trends. It had no case like this one, so this counts as unchecked."], "vertical_ionisation_energy_eV": {"ωB97M-V": 7.83, "PBE0-D3(BJ)": 7.81, "r²SCAN-D4": 7.85, "B2GP-PLYP-D3(BJ)": 7.78, "CCSD(T)": 7.79}, "Hartree–Fock_orbitals_[binding_eV,kinetic_eV,electrons]": [[8.2, 21.2, 1, "moved to the ionisation energy"], [10.1, 24.0, 1], [10.7, 17.8, 4], [11.6, 24.1, 1], [13.2, 19.6, 1], [14.3, 20.4, 1], [15.5, 26.0, 4], [24.9, 38.1, 1], [25.5, 42.4, 1], [26.5, 31.8, 2], [28.4, 120.5, 8], [28.8, 104.3, 2], [97.9, 89.6, 6], [145.2, 59.7, 2], [305.6, 435.9, 2]], "BEB_cross_section_Å²": {"8 eV": 0.0241, "10 eV": 0.333, "12 eV": 1.16, "15 eV": 2.84, "20 eV": 5.54, "30 eV": 8.67, "50 eV": 11.1, "70 eV": 11.3, "100 eV": 10.8, "200 eV": 8.43, "500 eV": 4.97, "1000 eV": 3.03}, "its_peak": {"eV": 66, "Å²": 11.4}, "BEB_rate_coefficient_for_Maxwellian_electrons_m³_per_s": {"kT = 2 eV": {"value": 6.1e-16, "with_the_methods'_highest_and_lowest_ionisation_energies": [6.1e-16, 6.2e-16]}, "kT = 3 eV": {"value": 3.9e-15, "with_the_methods'_highest_and_lowest_ionisation_energies": [3.9e-15, 4e-15]}, "kT = 5 eV": {"value": 2.1e-14, "with_the_methods'_highest_and_lowest_ionisation_energies": [2.1e-14, 2.1e-14]}, "kT = 10 eV": {"value": 9.3e-14, "with_the_methods'_highest_and_lowest_ionisation_energies": [9.3e-14, 9.4e-14]}}, "on_G₀W₀'s_levels": {"G₀W₀_levels_[binding_eV,kinetic_eV,electrons,make-up]": [[7.9, 23.8, 1, "31% In 5s, 25% In 5p"], [9.9, 23.1, 1, "65% Br 4p, 21% C 2p"], [10.2, 17.7, 2, "95% Br 4p"], [10.2, 19.6, 2, "82% Br 4p"], [10.8, 24.5, 1, "53% Br 4p, 32% C 2p"], [12.9, 20.8, 1, "39% In 5s, 34% Br 4p"], [13.5, 21.1, 1, "44% In 5s, 24% Br 4p"], [14.5, 26.5, 4, "58% C 2p, 37% H 1s"], [22.2, 45.0, 2, "44% C 2s, 35% H 1s"], [23.0, 61.2, 2, "50% Br 4s, 40% In 4d"], [24.7, 73.4, 2, "58% In 4d, 36% Br 4s"], [24.9, 118.0, 8, "97% In 4d"], [85.5, 89.9, 6, "100% In 4p", "DFT's"], [128.7, 60.5, 2, "99% In 4s", "DFT's"], [279.7, 435.5, 2, "99% C 1s", "DFT's"]], "BEB_cross_section_Å²": {"8 eV": 0.00812, "10 eV": 0.293, "12 eV": 1.39, "15 eV": 3.25, "20 eV": 6.15, "30 eV": 9.63, "50 eV": 12.1, "70 eV": 12.4, "100 eV": 11.8, "200 eV": 9.2, "500 eV": 5.42, "1000 eV": 3.31}, "its_peak": {"eV": 64, "Å²": 12.4}, "BEB_rate_coefficient_for_Maxwellian_electrons_m³_per_s": {"kT = 2 eV": 6.8e-16, "kT = 3 eV": 4.4e-15, "kT = 5 eV": 2.4e-14, "kT = 10 eV": 1e-13}, "agreement": "Its first level, at 7.94 eV, is 1% above ωB97M-V's vertical ionisation energy without its spin–orbit shift. Its peak is 9% above that on Hartree–Fock's levels, and its rate at kT = 3 eV is 12% above theirs."}, "in_ωB97M-V": {"dipole_moment_D": 3.3, "mean_polarisability_Å³": 12.4}, "atoms_in_ωB97X-D3(BJ)_Å": "In 0.000 0.000 0.000; C -0.879 0.383 -1.970; H -1.951 0.205 -1.879; H -0.439 -0.339 -2.660; H -0.681 1.402 -2.297; Br -0.446 -2.308 0.846", "run_times": ["ωB97X-D3(BJ) relaxations of a neutral species, with its vibrations, and its single points in four functionals and with spin–orbit coupling, and its ions at that structure, its Hartree–Fock orbitals and its dipole in small fields, in PySCF (6 atoms): 488 s on 4 vCPUs (AMD EPYC).", "ωB97X-D3(BJ) single points of a neutral and its cation, with the neutral's Hartree–Fock orbitals and G0W0 levels, in PySCF (6 atoms): 35 s on 4 vCPUs (AMD EPYC)."]}